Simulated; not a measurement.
{"material": "AlN with Zn on 8.33% of the cation sites and Ti on 8.33% of the cation sites, as a (0001) film at +2% biaxial strain", "wanted": "its permittivity, stiffness and piezoelectric constants", "series": ["AlN with 4 X on cation sites and 4 Ti on cation sites, in a cell of 48 formula units, as a film at +2% strain: the element X changes", "AlN with 4 Zn on cation sites and 4 Ti on cation sites, in a cell of 48 formula units, as a film: the strain changes", "AlN with 4 Zn on cation sites and 4 X on cation sites, in a cell of 48 formula units, as a film at +2% strain: the element X changes", "AlN with n Zn on cation sites and n Ti on cation sites, in a cell of 48 formula units, as a film at +2% strain: the number n changes"], "method": "Plane-wave PAW DFT in our DFT code, at 0 K, in a neutral periodic cell of 48 formula units, Al40Zn4Ti4N48, with a smooth cutoff centred at 570 eV (510 in HSE06). Structures were searched with the learned potential PET-MAD, and relaxed on the forces of r²SCAN+rVV10. The cations are in one fixed quasi-random arrangement. The film is a bulk cell with no surfaces, whose plane is held at this strain from the same composition's stress-free wurtzite phase (positive is tensile). Its height is free. Values in r²SCAN, PBEsol and LDA are each relaxed again in that functional, on its own lattice. Gaps are between the last filled and the first empty level on four k-points that include Γ, after a search for lower electronic states, and HSE06's are on the r²SCAN+rVV10 structures. Optical permittivities and Born charges are by perturbation theory, on k-points that our DFT code refines. The ions' harmonic response, the stiffness and the Berry phases are by finite differences on the k-point (¼, ¼, ¼).", "definitions": "Permittivities are relative and at fixed strain, stiffnesses are at fixed field, and piezoelectric constants are the proper ones. All are those of one domain, with no part from moving walls, hopping defects or a change of phase. Axis 3 is c, from a cation to the anion that it bonds along c, and the tensors are averaged about it. d33f = e33/C33 and e31f = e31 − e33·C13/C33 are a clamped film's, kt² = e33²/(e33² + ε₀·ε33·C33), and the sound speed is the longitudinal one at open circuit. Stiffnesses are the slopes of the stress in the strained state, and C13 is that of σ3. The effective polar frequency is that at which one vibration with all the Born charges' strength would give the ions' part of the permittivity. The shifts are means along axis 3, for a field or a strain along it, and linearity is tested only there. Coordinations are Hoppe's effective ones.", "known_errors": ["Mean errors of r²SCAN+rVV10 against measurements at room temperature, with marks that were set beforehand: undoped wurtzites' stiffness, 5% on 15 values (mark 10%); undoped wurtzites' piezoelectric constants, 17% on 6 values (mark 20%); undoped wurtzites' static permittivity, 8% on 5 values (mark 15%); AlScN's stiffness, 5% on 14 values (mark 10%) and 8% on 6 changes with doping (mark 50%); AlScN's piezoelectric constants e, 10% on 11 values (mark 20%) and 22% on 2 changes with doping (mark 50%); AlScN's piezoelectric constants d, 13% on 7 values (mark 30%); d33 in wurtzite alloys other than AlScN, 57% on 4 values (mark 30%), which misses; their gain in d33, 37% on 6 changes with doping (mark 50%); AlN alloys' coupling, 36% on 7 values (mark 30%) and 65% on 2 changes with doping (mark 50%), which misses; AlN alloys' sound speed, 6% on 5 values (mark 7%) and 20% on 3 changes with doping (mark 50%); AlN alloys' static permittivity, 19% on 8 values (mark 20%); wurtzites' optical permittivity, 12% on 11 values (mark 10%) and 37% on 5 changes with doping (mark 50%), which misses.", "For AlN and its alloys alone, the sizes were off by these amounts: static permittivity −35 to +15% (9 values); constants e −13 to +24% (14 values); constants d −22 to +28% (9 values); coupling −4 to +94% (7 values); stiffness −16 to +14% (19 values); optical permittivity −6 to −3% (3 values).", "Most alloys' measured values are films' or resonators', and laboratories differ by up to about half, so that error may not all be the method's. Strained films, GaN's piezoelectric constants and hosts other than AlN, GaN and ZnO weren't checked against measurements.", "Against denser k-meshes, in three alloys, the semilocal permittivities, stiffnesses and e33 moved by 0.2% at most, and the shears' e by under 2%.", "In 8 polar cells VASP, along our DFT code's patterns of shifts, differed on average by 12.6% in the ions' part of ε33, 1.2% in e33 and 0.3% in C33.", "In 12 nitride alloys, the standard deviation between two or three quasi-random arrangements was 0 to 8% in e33, 1 to 12% in d33f and 0 to 5% in ε33."], "phases": {"wurtzite": {"static_permittivity_33": {"r²SCAN+rVV10": 12.33, "r²SCAN": 12.34, "PBEsol": 13.39, "LDA": 13.08}, "static_permittivity_11": {"r²SCAN+rVV10": 9.15, "r²SCAN": 9.2, "PBEsol": 9.74, "LDA": 9.5}, "optical_permittivity_33": {"r²SCAN+rVV10": 5.13, "r²SCAN": 5.11, "PBEsol": 5.65, "LDA": 5.56}, "optical_permittivity_11": {"r²SCAN+rVV10": 4.76, "r²SCAN": 4.74, "PBEsol": 5.18, "LDA": 5.1}, "e33_C_per_m2": {"r²SCAN+rVV10": 2.24, "r²SCAN": 2.17, "PBEsol": 2.39, "LDA": 2.49}, "e31_C_per_m2": {"r²SCAN+rVV10": -0.46, "r²SCAN": -0.43, "PBEsol": -0.51, "LDA": -0.55}, "e15_C_per_m2": {"r²SCAN+rVV10": -0.14, "r²SCAN": -0.12, "PBEsol": -0.16, "LDA": -0.18}, "d33f_pm_per_V": {"r²SCAN+rVV10": 8.19, "r²SCAN": 7.88, "PBEsol": 9.7, "LDA": 9.72}, "e31f_C_per_m2": {"r²SCAN+rVV10": -1.39, "r²SCAN": -1.29, "PBEsol": -1.6, "LDA": -1.71}, "thickness_coupling_kt2_percent": {"r²SCAN+rVV10": 14.4, "r²SCAN": 13.5, "PBEsol": 16.4, "LDA": 17.3}, "C33_GPa": {"r²SCAN+rVV10": 274, "r²SCAN": 275, "PBEsol": 247, "LDA": 256}, "C11_GPa": {"r²SCAN+rVV10": 342, "r²SCAN": 340, "PBEsol": 319, "LDA": 336}, "C12_GPa": {"r²SCAN+rVV10": 119, "r²SCAN": 116, "PBEsol": 117, "LDA": 125}, "C13_GPa": {"r²SCAN+rVV10": 113, "r²SCAN": 110, "PBEsol": 112, "LDA": 119}, "C44_GPa": {"r²SCAN+rVV10": 117, "r²SCAN": 117, "PBEsol": 107, "LDA": 112}, "sound_speed_along_c_km_per_s": {"r²SCAN+rVV10": 9.56, "r²SCAN": 9.56, "PBEsol": 9.2, "LDA": 9.32}, "gap_eV": {"r²SCAN+rVV10": 1.94, "r²SCAN": 1.95, "PBEsol": 1.68, "LDA": 1.66, "HSE06": 2.9}, "lattice_constants_A": {"r²SCAN+rVV10": [3.2, 4.914], "r²SCAN": [3.204, 4.924], "PBEsol": [3.207, 4.912], "LDA": [3.182, 4.87]}, "what_explains_them_in_r²SCAN+rVV10": {"c_over_a": 1.536, "mean_u": 0.3904, "least_and_most_buckling_of_a_column_A": [0.39, 0.59], "volume_per_cation_site_A3": 21.79, "density_g_per_cm3": 3.5, "by_element": {"Al": {"coordination": 4.0, "bond_A": 1.907, "bader_charge_e": 2.5, "born_charge_11_33_e": [2.6, 2.78], "shift_against_N_pm_per_MV_per_cm": 0.27, "shift_against_N_pm_per_percent_of_strain": 1.17}, "Zn": {"coordination": 4.0, "bond_A": 2.049, "bader_charge_e": 1.1, "born_charge_11_33_e": [1.83, 2.1], "shift_against_N_pm_per_MV_per_cm": 0.33, "shift_against_N_pm_per_percent_of_strain": 1.18}, "Ti": {"coordination": 3.9, "bond_A": 1.939, "bader_charge_e": 2.05, "born_charge_11_33_e": [3.37, 4.17], "shift_against_N_pm_per_MV_per_cm": 0.45, "shift_against_N_pm_per_percent_of_strain": 2.08}, "N": {"coordination": 3.9, "bond_A": 1.917, "bader_charge_e": -2.34, "born_charge_11_33_e": [-2.6, -2.84]}}, "mean_stress_in_the_plane_GPa": 8.0, "effective_polar_frequency_11_33_per_cm": [613, 522], "ions'_part_of_the_permittivity_33": {"linear": 7.2, "between fields of ±1 MV/cm": 7.19}, "with_the_ions_clamped": {"e33_C_per_m2": -0.45, "C33_GPa": 410}, "ions'_part_of_e33_C_per_m2": {"linear": 2.69, "between strains of ±0.5%": 2.69}}}}, "changes": {"from": "AlN with Zn on 8.33% of the cation sites and Ti on 8.33% of the cation sites, as a (0001) film at 0% biaxial strain", "the wurtzite phase's static permittivity along c": {"r²SCAN+rVV10": 0.89, "r²SCAN": 0.86, "PBEsol": 1.09, "LDA": 1.07, "methods_agree_on_the_sign": "yes"}, "the wurtzite phase's e33, in C/m²": {"r²SCAN+rVV10": 0.5, "r²SCAN": 0.5, "PBEsol": 0.56, "LDA": 0.57, "methods_agree_on_the_sign": "yes"}, "the wurtzite phase's d33 with its plane clamped, in pm/V": {"r²SCAN+rVV10": 2.95, "r²SCAN": 2.82, "PBEsol": 3.68, "LDA": 3.68, "methods_agree_on_the_sign": "yes"}, "the wurtzite phase's thickness coupling kt², in %": {"r²SCAN+rVV10": 6.2, "r²SCAN": 5.8, "PBEsol": 7.2, "LDA": 7.5, "methods_agree_on_the_sign": "yes"}, "the wurtzite phase's C33, in GPa": {"r²SCAN+rVV10": -57, "r²SCAN": -56, "PBEsol": -57, "LDA": -62, "methods_agree_on_the_sign": "yes"}}, "r²SCAN+rVV10_structure_of_the_wurtzite_phase": {"cell_A": [[9.6, 0.0, 0.0], [0.0, 11.086, 0.0], [0.0, 0.0, 9.828]], "fractional_positions": {"Al": "0.9994 0.9993 0.9992; 0.1669 0.2480 0.9986; 0.0027 0.1638 0.2512; 0.1646 0.4104 0.2509; 0.0003 0.9991 0.5024; 0.1666 0.2459 0.5030; 0.9996 0.1661 0.7506; 0.1642 0.4134 0.7500; 0.0025 0.5007 0.9957; 0.1643 0.7524 0.9962; 0.0006 0.6682 0.2536; 0.1656 0.9221 0.2521; 0.9991 0.5012 0.5045; 0.1619 0.7555 0.5037; 0.9998 0.6678 0.7503; 0.1659 0.9186 0.7521; 0.3336 0.9993 0.9968; 0.5007 0.2495 0.9992; 0.3329 0.1661 0.2507; 0.4989 0.4087 0.2481; 0.4999 0.2453 0.5032; 0.3344 0.1638 0.7516; 0.3326 0.4972 0.0003; 0.4994 0.7522 0.9935; 0.5010 0.9258 0.2538; 0.5016 0.7564 0.5033; 0.5000 0.9184 0.7518; 0.8326 0.2481 0.9955; 0.6645 0.1630 0.2520; 0.6674 0.9992 0.5011; 0.8335 0.2457 0.5025; 0.6655 0.1656 0.7514; 0.8338 0.4164 0.7521; 0.6641 0.4991 0.9929; 0.8362 0.7520 0.9957; 0.8338 0.9224 0.2529; 0.6683 0.4991 0.5045; 0.8365 0.7530 0.5035; 0.6689 0.6683 0.7506; 0.8342 0.9179 0.7516", "Zn": "0.3321 0.0012 0.5037; 0.5024 0.4121 0.7507; 0.3331 0.6710 0.7524; 0.6672 0.0002 0.9993", "Ti": "0.3303 0.6683 0.2350; 0.3326 0.4985 0.4969; 0.8354 0.4141 0.2440; 0.6689 0.6696 0.2452", "N": "0.9993 0.0016 0.1934; 0.1645 0.2491 0.1927; 0.9994 0.1662 0.4441; 0.1594 0.4147 0.4436; 0.9995 0.0024 0.6949; 0.1654 0.2487 0.6959; 0.9996 0.1670 0.9447; 0.1668 0.4160 0.9449; 0.0039 0.5017 0.1935; 0.1608 0.7529 0.1943; 0.9988 0.6645 0.4448; 0.1549 0.9129 0.4400; 0.9996 0.4992 0.6965; 0.1560 0.7556 0.6938; 0.0006 0.6650 0.9455; 0.1649 0.9168 0.9474; 0.3325 0.0007 0.1935; 0.5012 0.2468 0.1946; 0.3321 0.1792 0.4395; 0.5069 0.4153 0.4422; 0.3316 0.9990 0.7086; 0.4995 0.2383 0.6918; 0.3330 0.1680 0.9468; 0.4978 0.4179 0.9596; 0.3308 0.4940 0.2022; 0.5022 0.7554 0.1942; 0.3327 0.6723 0.4367; 0.5096 0.9133 0.4421; 0.3221 0.4957 0.6827; 0.5110 0.7534 0.6925; 0.3317 0.6645 0.9704; 0.4910 0.9113 0.9430; 0.6686 0.0007 0.2063; 0.8344 0.2475 0.1943; 0.6686 0.1673 0.4449; 0.8346 0.4157 0.4401; 0.6691 0.0001 0.6948; 0.8344 0.2517 0.6946; 0.6670 0.1781 0.9416; 0.8348 0.4179 0.9496; 0.6641 0.4985 0.1937; 0.8375 0.7521 0.1945; 0.6688 0.6656 0.4397; 0.8351 0.9160 0.4461; 0.6787 0.5056 0.6932; 0.8342 0.7500 0.6950; 0.6677 0.6665 0.9492; 0.8446 0.9112 0.9416"}}, "run_times": ["one phase's search with PET-MAD, and its r²SCAN+rVV10 relaxations in our DFT code, 2 runs (96 atoms): 166 to 174 s each on 8 vCPUs (AMD EPYC).", "one phase's r²SCAN+rVV10 relaxations in our DFT code as a clamped film, with starts and steps from PET-MAD (96 atoms): 231 s on 8 vCPUs (Intel Xeon).", "r²SCAN+rVV10 relaxations and responses to fields and strains, for 1 phase, in our DFT code (96 atoms): 1,514 s on 16 vCPUs (Intel Xeon).", "the phases relaxed again in r²SCAN, in our DFT code, with steps from PET-MAD (96 atoms): 91 s on 8 vCPUs (Intel Xeon).", "r²SCAN relaxations and responses to fields and strains, for 1 phase, in our DFT code (96 atoms): 556 s on 16 vCPUs (AMD EPYC).", "the phases relaxed again in PBEsol, in our DFT code, with steps from PET-MAD (96 atoms): 120 s on 8 vCPUs (Intel Xeon).", "PBEsol relaxations and responses to fields and strains, for 1 phase, in our DFT code (96 atoms): 594 s on 16 vCPUs (Intel Xeon).", "the phases relaxed again in LDA, in our DFT code, with steps from PET-MAD (96 atoms): 90 s on 8 vCPUs (Intel Xeon).", "LDA relaxations and responses to fields and strains, for 1 phase, in our DFT code (96 atoms): 501 s on 16 vCPUs (AMD EPYC).", "HSE06 single points in our DFT code, with a search for lower electronic states (96 atoms): 449 s on 16 vCPUs (Intel Xeon)."]}